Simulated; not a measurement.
{"formula": "MgCdSn2P4", "space_group": "I-4", "property": "spin–orbit splittings at the band edges", "method": {"name": "r²SCAN with spin–orbit coupling", "program": "dft", "known_error": "In our tests on 11 semiconductors with no atom heavier than tellurium, r²SCAN's split-off energies were typically 5% under the measured ones (in Carrier and Wei, arXiv:cond-mat/0403409), while its gaps are usually too narrow, and its spin splittings have had only one test against measurement (Sakano et al., arXiv:1205.3005)."}, "notes": ["The bands, and so the gap, were made self-consistent with spin–orbit coupling, with no atom moved.", "The remaining notes are on the crystal's structure and ground state.", "The gap in r²SCAN+rVV10 is typically 20 to 30% too narrow, by our tests."], "structure": {"cell": {"a": 5.9, "c": 11.491}, "sites": [["Mg", "2a", 0, 0, 0], ["Cd", "2c", 0, 0.5, 0.25], ["Sn", "2b", 0, 0, 0.5], ["Sn", "2d", 0, 0.5, 0.75], ["P", "8g", 0.2447, 0.2529, 0.6236]], "relaxed_in": "r²SCAN+rVV10", "starting_structure": "a calculated one from the Open Quantum Materials Database"}, "values": {"r²SCAN_gap_without_the_coupling_eV": 1.37, "r²SCAN_gap_with_the_coupling_eV": 1.36, "valence_top_at": "Γ", "conduction_bottom_at": "Γ", "valence_split_off_energy_eV": 0.079, "valence_spin_splitting_meV": 0, "valence_spin_splitting_coefficient_α_eV_Å": "under 0.05", "conduction_spin_splitting_meV": 0, "conduction_spin_splitting_coefficient_α_eV_Å": "under 0.05"}, "ground_state": {"method": "r²SCAN+rVV10", "program": "dft", "energy_above_hull_meV_per_atom": 0, "magnetic_order": "none"}, "notes_on_the_results": {"notes": ["Without the coupling, the valence edge at Γ has three levels within 69 meV. With it, the second pair of levels there lies 55 meV lower than the first, and the third 120 meV lower. That fits one threefold level which the crystal field has split, with a split-off energy of 79 meV, though the levels' orbitals weren't examined.", "Without the coupling, the conduction edge isn't a threefold level that lies clear of the other bands, so it gets no split-off energy.", "Spins at the valence edge: the band's two branches lie within 1 meV of each other. Near Γ they have no splitting that is linear in k, or one with a coefficient under 0.05 eV Å.", "Spins at the conduction edge: the band's two branches lie within 1 meV of each other. Near Γ they have no splitting that is linear in k, or one with a coefficient under 0.05 eV Å."]}, "run_times": {"this_property": ["r²SCAN single point, 2 runs (8 atoms): 5 s (4×4×4 k-mesh) and 9 s (200 k-points) on 4 vCPUs (AMD EPYC).", "r²SCAN single point with band energies, 2 runs (8 atoms, 4×4×4 k-mesh): 5 s (bands at 3 k-points) and 9 s (bands at 62 k-points) on 4 vCPUs (AMD EPYC).", "r²SCAN+SOC single point with band energies (8 atoms, 4×4×4 k-mesh, with a search for the band edges): 62 s on 16 vCPUs (AMD EPYC).", "Together these used 18 vCPU-minutes."]}}